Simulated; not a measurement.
{"material": "amorphous In₅₆Sn₃₀Ga₁₄ oxide", "family": "amorphous oxide semiconductors", "design": {"base": "In", "second": "Sn", "second_percent": 30, "third": "Ga", "third_percent": 14, "fourth": null, "fourth_percent": 0}, "nominal_atomic_percent": {"Ga": 5.28, "In": 21.13, "O": 62.26, "Sn": 11.32}, "method": "One cell of this glass, which learned potentials quenched from the melt and DFT then relaxed. One cell's values scatter about the glass's. Springs kept the hot anions from pairing. So fast a quench leaves more disorder than a real glass has, and the composition may really crystallise or unmix. VASP then calculated the cells in r²SCAN+rVV10 at one k-point, without spin. A cell counts as relaxed if no force is over 0.15 eV/Å. A learned potential proposes how the ions follow a strain or a field, and directions in which it slides are pinned. That can leave one cell's modulus a fifth too high. The moduli are Voigt's averages, an upper bound. Neighbours are counted within 1.32 times the cation's usual distance to its three nearest anions, and their means are over the cations. The mean bond length averages each kind of bond's median. The formation energy is from the elements' crystals and molecules, whose runs had their own cutoff and k-meshes, with no correction. The electrons' responses are plain r²SCAN's. The spectrum is of independent electrons on a finer mesh, with the empty bands raised by HSE06's shift. Tauc's line is fitted where α is 30,000 to 200,000 per cm, and no gap is given where it ends well below the cells' lowest transitions. The index is at 633 nm, from ε∞ in a finite field, with that spectrum's dispersion.", "check_against_measurements": {"summary": "Against measurements on dense films and bulk glasses of oxides and oxynitrides, this method's mean error, and its root-mean-square error in a change, were: density 1% low and 5% (45 cases); Young's modulus 18% low and 21% (29 cases); index 1% high and 3% (34 cases); dielectric constant κ 3% low and 37% (76 cases); Tauc gap 13% low and 23% (31 cases, and 1 with no value). Over amorphous materials of all sorts, they were 1% high and 2% for 50 bond lengths, and 1% high and 13% for 53 coordination numbers. No formation energy or thermal conductivity was compared.", "properties": {"density": {"bar": "met", "least_change_taken_as_resolved": "12%"}, "Young's modulus": {"bar": "missed, with an error in a change of 21% (23% among films), against a bar of 11% and 64% for predicting no change", "least_change_taken_as_resolved": "26%"}, "refractive index": {"bar": "missed, with an error in a change of 4.1% among films, against a bar of 3.5% and 19% for predicting no change", "least_change_taken_as_resolved": "7%"}, "dielectric constant κ": {"bar": "missed, with an error in a change of 37% (45% among films), against a bar of 15% and 90% for predicting no change", "least_change_taken_as_resolved": "57%"}, "mean bond length": {"bar": "missed, with an error in a change of 2.7% among films, against a bar of 2% and 22% for predicting no change", "least_change_taken_as_resolved": "4%"}, "mean coordination number": {"bar": "missed, with an error in a change of 13% (15% among films), against a bar of 10% and 69% for predicting no change", "least_change_taken_as_resolved": "17%"}}}, "atoms_in_the_cell": {"Ga": 5, "In": 21, "O": 61, "Sn": 11}, "density_g_per_cm3": 6.491, "youngs_modulus_gpa": 111.97, "mean_coordination": 5.486, "mean_bond_length_angstrom": 2.099, "formation_energy_ev_per_atom": -1.815, "bulk_modulus_gpa": 108.983, "shear_modulus_gpa": 42.133, "failures": [], "structure_from_the_learned_potential": {"cubic_cell_side_angstrom": 10.874, "positions_angstrom": {"Ga": [[0.095, 3.735, 3.336], [5.449, 6.596, 7.753], [8.209, 1.891, 2.868], [9.509, 2.266, 5.59], [7.144, 3.589, 7.051]], "In": [[6.574, 0.519, 7.248], [3.216, 0.589, 5.405], [10.203, 5.365, 6.309], [7.861, 9.348, 2.415], [2.458, 7.031, 5.47], [9.699, 2.449, 8.583], [6.951, 2.392, 10.584], [8.269, 8.511, 6.605], [5.634, 7.869, 10.607], [1.119, 10.089, 10.579], [4.02, 4.401, 10.544], [0.369, 10.771, 6.68], [2.041, 2.057, 1.515], [10.806, 7.875, 8.44], [3.381, 9.406, 8.114], [2.477, 6.277, 8.717], [1.931, 2.247, 8.825], [5.198, 1.544, 2.869], [7.402, 5.994, 4.736], [5.04, 6.856, 2.873], [10.773, 10.694, 3.044]], "O": [[2.129, 5.603, 10.862], [4.149, 2.453, 4.726], [0.418, 3.575, 1.541], [6.832, 7.025, 9.023], [7.585, 9.807, 8.26], [0.335, 3.412, 9.669], [9.038, 6.698, 7.604], [0.151, 6.375, 1.578], [7.334, 9.195, 0.41], [2.668, 0.157, 9.449], [8.218, 4.47, 5.862], [10.189, 9.098, 6.965], [3.94, 3.061, 2.046], [5.644, 4.878, 7.138], [3.249, 5.672, 2.608], [4.751, 9.492, 9.752], [0.591, 0.631, 1.17], [5.925, 0.986, 0.964], [8.839, 0.289, 2.259], [6.565, 8.25, 3.558], [7.282, 10.069, 5.588], [3.929, 8.077, 1.548], [1.831, 8.318, 9.237], [3.112, 4.203, 8.444], [0.183, 5.251, 4.339], [5.74, 1.299, 9.19], [9.794, 8.809, 2.906], [6.352, 6.704, 1.234], [7.994, 3.882, 8.747], [9.21, 7.11, 5.148], [10.56, 3.322, 6.734], [8.784, 5.188, 0.226], [7.882, 3.066, 1.527], [8.579, 5.844, 2.935], [6.013, 4.219, 0.095], [4.587, 10.549, 3.848], [6.37, 7.421, 6.167], [4.425, 6.349, 9.584], [3.419, 0.283, 1.425], [1.551, 8.935, 1.431], [0.275, 0.914, 8.453], [1.879, 10.717, 3.809], [2.79, 1.984, 6.94], [1.417, 7.547, 3.687], [9.468, 2.85, 3.845], [3.97, 8.074, 4.363], [10.331, 0.671, 5.044], [6.858, 1.637, 3.99], [3.776, 7.398, 7.256], [1.089, 6.488, 7.027], [3.289, 4.98, 5.435], [4.775, 10.308, 6.639], [1.664, 2.807, 3.618], [10.504, 6.096, 9.488], [3.188, 2.432, 10.546], [10.15, 9.254, 10.022], [8.307, 1.852, 6.967], [2.186, 9.877, 6.446], [5.765, 2.414, 6.807], [5.999, 5.065, 3.426], [8.629, 1.269, 10.022]], "Sn": [[4.436, 0.512, 10.515], [5.573, 9.144, 5.124], [3.096, 9.609, 2.693], [7.279, 4.974, 1.635], [3.303, 3.977, 3.699], [0.042, 4.894, 0.14], [2.057, 6.976, 1.618], [8.422, 10.191, 9.979], [4.098, 3.534, 6.721], [8.39, 5.805, 9.263], [10.278, 6.946, 3.418]]}}, "structure_relaxed_by_dft": {"cubic_cell_side_angstrom": 10.885, "positions_angstrom": {"Ga": [[0.118, 3.742, 3.344], [5.457, 6.607, 7.764], [8.228, 1.893, 2.869], [9.514, 2.268, 5.591], [7.151, 3.587, 7.057]], "In": [[6.579, 0.517, 7.254], [3.226, 0.592, 5.414], [10.22, 5.361, 6.324], [7.861, 9.357, 2.422], [2.456, 7.048, 5.481], [9.706, 2.439, 8.592], [6.954, 2.388, 10.601], [8.286, 8.524, 6.603], [5.639, 7.872, 10.622], [1.118, 10.108, 10.586], [4.022, 4.407, 10.565], [0.375, 10.79, 6.675], [2.051, 2.057, 1.514], [10.818, 7.887, 8.45], [3.381, 9.42, 8.122], [2.483, 6.288, 8.727], [1.933, 2.257, 8.828], [5.224, 1.541, 2.882], [7.4, 5.992, 4.752], [5.038, 6.868, 2.884], [10.786, 10.696, 3.043]], "O": [[2.131, 5.619, 10.871], [4.168, 2.463, 4.736], [0.432, 3.579, 1.539], [6.847, 7.031, 9.042], [7.604, 9.817, 8.266], [0.326, 3.42, 9.675], [9.044, 6.695, 7.609], [0.151, 6.366, 1.594], [7.338, 9.19, 0.414], [2.673, 0.164, 9.449], [8.235, 4.464, 5.86], [10.2, 9.122, 6.983], [3.969, 3.062, 2.043], [5.657, 4.889, 7.125], [3.25, 5.68, 2.591], [4.751, 9.495, 9.767], [0.588, 0.635, 1.176], [5.933, 0.969, 0.971], [8.846, 0.282, 2.257], [6.563, 8.258, 3.561], [7.284, 10.084, 5.59], [3.935, 8.101, 1.556], [1.834, 8.333, 9.255], [3.118, 4.212, 8.44], [0.183, 5.263, 4.354], [5.754, 1.285, 9.204], [9.795, 8.812, 2.912], [6.337, 6.696, 1.24], [8.007, 3.888, 8.757], [9.212, 7.118, 5.155], [10.58, 3.315, 6.745], [8.789, 5.203, 0.232], [7.887, 3.072, 1.527], [8.571, 5.849, 2.942], [6.015, 4.216, 0.095], [4.602, 10.56, 3.841], [6.376, 7.437, 6.181], [4.435, 6.351, 9.594], [3.41, 0.273, 1.409], [1.545, 8.948, 1.429], [0.281, 0.912, 8.465], [1.885, 10.735, 3.811], [2.793, 1.99, 6.942], [1.416, 7.554, 3.69], [9.492, 2.857, 3.84], [3.969, 8.087, 4.372], [10.341, 0.667, 5.032], [6.88, 1.67, 4.016], [3.777, 7.41, 7.264], [1.09, 6.495, 7.038], [3.294, 4.992, 5.431], [4.774, 10.32, 6.645], [1.697, 2.818, 3.621], [10.517, 6.117, 9.511], [3.19, 2.442, 10.556], [10.154, 9.264, 10.032], [8.313, 1.85, 6.979], [2.188, 9.877, 6.444], [5.757, 2.411, 6.828], [5.985, 5.062, 3.439], [8.634, 1.269, 10.032]], "Sn": [[4.44, 0.504, 10.522], [5.576, 9.153, 5.132], [3.099, 9.627, 2.692], [7.278, 4.976, 1.639], [3.34, 3.988, 3.692], [0.042, 4.902, 0.14], [2.051, 6.993, 1.623], [8.424, 10.201, 9.996], [4.101, 3.545, 6.715], [8.406, 5.809, 9.272], [10.277, 6.948, 3.425]]}}, "run_times": ["melt and quench on the learned potential PET-MAD-S 1.6 (with VASP's single points, to correct its pressure), 6 runs (98 to 101 atoms): 3,149 to 7,284 s each on 16 vCPUs (AMD EPYC).", "r²SCAN+rVV10 relaxation in VASP, 6 runs (98 to 101 atoms): 846 to 6,017 s each on 16 vCPUs (AMD EPYC, Intel Xeon).", "r²SCAN response to a field in VASP, 4 runs (98 to 101 atoms): 1,701 to 3,562 s each on 16 vCPUs (AMD EPYC, Intel Xeon).", "r²SCAN+rVV10 force constants in VASP, 4 runs (98 to 101 atoms): 1,724 to 3,120 s each on 16 vCPUs (AMD EPYC, Intel Xeon).", "r²SCAN+rVV10 elastic constants in VASP, 6 runs (98 to 101 atoms): 2,721 to 3,785 s each on 16 vCPUs (AMD EPYC).", "HSE06 levels in VASP, 4 runs (98 to 101 atoms): 310 to 574 s each on 16 vCPUs (AMD EPYC).", "r²SCAN optical spectrum in VASP, 4 runs (98 to 101 atoms): 1,332 to 2,595 s each on 16 vCPUs (AMD EPYC, Intel Xeon)."]}